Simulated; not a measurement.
{"formula": "C14H6Dy2K2O18", "space_group": "P-1", "property": "band gap", "method": {"name": "HSE06, without phonons or spin–orbit coupling", "program": "our DFT code"}, "notes": ["Real 4f levels can lie within the gap, and absorb light below it.", "Coordinates of k are in the reciprocal axes of the conventional cell.", "The remaining notes are on the crystal's structure and ground state.", "Dy is calculated as trivalent, with its 4f electrons held in the core, so their moment and levels are left out. Its PAW file is pslibrary's, regenerated with an added f projector that was set by agreement with VASP."], "values": {"band_gap_eV": 4.52, "gap_type": "direct", "valence_top_at": "zone-boundary point k = (0, 0, 0.5)", "conduction_bottom_at": "zone-boundary point k = (0, 0, 0.5)", "least_direct_gap_eV": 4.52}, "structure": {"cell": {"a": 6.595, "b": 7.467, "c": 10.795, "alpha": 100.51, "beta": 103.16, "gamma": 106.97}, "sites": [["K", "2i", 0.1271, 0.3745, 0.3956], ["Dy", "2i", 0.1336, 0.8467, 0.2464], ["H", "2i", 0.1367, 0.1748, 0.1101], ["H", "2i", 0.3667, 0.2298, 0.2248], ["H", "2i", 0.4388, 0.7857, 0.9363], ["C", "2i", 0.0316, 0.4373, 0.0449], ["C", "2i", 0.2926, 0.4793, 0.7261], ["C", "2i", 0.3659, 0.1306, 0.8062], ["C", "2i", 0.399, 0.4858, 0.8671], ["C", "2i", 0.4336, 0.3242, 0.904], ["C", "2i", 0.4655, 0.6599, 0.9643], ["C", "2i", 0.4835, 0.0995, 0.5085], ["O", "2i", 0.0071, 0.2658, 0.9878], ["O", "2i", 0.1019, 0.5149, 0.1662], ["O", "2i", 0.1083, 0.3442, 0.6627], ["O", "2i", 0.1616, 0.0349, 0.7565], ["O", "2i", 0.2116, 0.1378, 0.1853], ["O", "2i", 0.3057, 0.1011, 0.4366], ["O", "2i", 0.3648, 0.7586, 0.4078], ["O", "2i", 0.3852, 0.6102, 0.6792], ["O", "2i", 0.4819, 0.927, 0.2152]], "relaxed_in": "r²SCAN+rVV10", "starting_structure": "a measured one from the Crystallography Open Database"}, "ground_state": {"method": "r²SCAN+rVV10", "program": "our DFT code", "energy_above_hull_meV_per_atom": 98, "band_gap_eV": 3.47, "magnetic_order_without_4f_moments": "none"}, "notes_on_the_results": {"notes": ["The valence bands are as high at Γ, to within 0.01 eV.", "The conduction bands are as low at the zone-boundary point k = (0, 0.5, −0.5), to within 0.01 eV."], "on_the_method": {"known_error": "In our tests on crystals other than halides to which it gave 4 to 6 eV, HSE06 missed 14 measured band gaps by 0.4 eV on average, nearly always too narrow, and 28 edges of absorption by as much, either way."}}, "run_times": {"this_property": ["Our DFT code, HSE06 single point with band energies (42 atoms, 18 k-points, bands at 7 k-points): 6.4 min on 16 vCPUs (AMD EPYC)."]}}